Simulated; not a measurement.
{"formula": "Hg5Se4S", "space_group": "R3m", "property": "Bader charges", "method": {"name": "r²SCAN+rVV10, with Bader's analysis of the density", "program": "our DFT code", "known_error": "In our tests on over 100 crystals, our DFT code's and VASP's mean charges of an element differed by 0.01 e in the median, and by about 0.3 e at most, in perchlorates, where our DFT code's match a calculation with all the electrons."}, "notes": ["Sites are numbered by element in the order of the structure's list, and are given only where an element's atoms differ by 0.05 e or more.", "A Bader charge is not an oxidation state: in a salt it's usually smaller, and in an alloy it also counts how the atoms share the space.", "Our own script averages the atoms' charges, and gives any maximum of the density on a bond between two like atoms of a non-metal or metalloid to those atoms.", "Electrons between the atoms, as in an electride, count as an atom's unless the density has a maximum there.", "The values leave out spin–orbit coupling."], "caution": "The crystal's structure or ground state is in some doubt; see the notes after the results.", "structure": {"cell": {"a": 4.307, "c": 52.841}, "sites": [["Hg", "3a", 0, 0, 0], ["Hg", "3a", 0, 0, 0.1977], ["Hg", "3a", 0, 0, 0.3956], ["Hg", "3a", 0, 0, 0.5987], ["Hg", "3a", 0, 0, 0.7966], ["Se", "3a", 0, 0, 0.1475], ["Se", "3a", 0, 0, 0.5485], ["Se", "3a", 0, 0, 0.7464], ["Se", "3a", 0, 0, 0.9495], ["S", "3a", 0, 0, 0.3473]], "relaxed_in": "r²SCAN+rVV10", "starting_structure": "a calculated one from the Alexandria database"}, "values": {"mean_charges_e": {"Hg": 0.46, "Se": -0.43, "S": -0.59}, "charges_of_unlike_sites_e": {"Hg1": 0.56, "Hg2": 0.43, "Hg3": 0.46, "Hg4": 0.43, "Hg5": 0.43}, "mean_basin_volumes_Å3": {"Hg": 26.9, "Se": 30.4, "S": 27.1}}, "ground_state": {"method": "r²SCAN+rVV10", "program": "our DFT code", "energy_above_hull_meV_per_atom": 32, "magnetic_order": "none"}, "notes_on_the_results": {"notes": ["The remaining notes are on the crystal's structure and ground state.", "The ground state's bands, in r²SCAN+rVV10, touch or overlap only slightly, and that functional can close a real gap."]}, "run_times": {"this_property": ["Our DFT code, r²SCAN+rVV10 single point with Bader charges (10 atoms, 361 k-points): 20 s on 16 vCPUs (Intel Xeon)."]}}